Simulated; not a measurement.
{"formula": "FeOCl", "space_group": "Pmmn", "property": "how the gap and the moments change with volume and pressure", "method": {"name": "a calculation under pressure, starting from the crystal as relaxed in r²SCAN+U+rVV10 (U = 2.5 eV on Fe)", "program": "our DFT code", "run_in": "r²SCAN+U+rVV10", "as_run": ["Our DFT code calculated the response to pressure, in r²SCAN+U+rVV10."], "in_general": "The crystal is held at 2% less and more volume, or 1% if its gap is narrow, with its shape and atoms relaxed, in the ground state's own method and magnetic order. The gap is that method's own, and not a hybrid's. No slope counts where the two sides differ widely, as when another band edge or spin state takes over. Our DFT code or VASP gives each cell's forces, stress, moments and levels. Our DFT code relaxes the atoms, and our own scripts do so for VASP, whose stress they correct for its cutoff. They also choose the cells and take differences."}, "values": {"gap's_slope_with_the_logarithm_of_the_volume_in_eV": 0.62, "gap's_slope_with_pressure_in_meV_per_GPa": -20.1, "least_direct_gap's_slope_with_the_logarithm_of_the_volume_in_eV": 0.63, "growth_of_the_moments_for_1%_more_volume_in_%": 0.03, "bulk_modulus_under_hydrostatic_pressure_in_GPa": 31}, "structure": {"origin_choice": 2, "cell": {"a": 3.297, "b": 3.779, "c": 7.9}, "sites": [["Fe", "2a", 0.25, 0.25, 0.1155], ["O", "2b", 0.25, 0.75, 0.048], ["Cl", "2b", 0.25, 0.75, 0.668]], "relaxed_in": "r²SCAN+U+rVV10 (U = 2.5 eV on Fe)", "starting_structure": "a measured one from the Crystallography Open Database"}, "notes_on_the_results": {"notes": ["Our DFT code calculated the response to pressure, in r²SCAN+U+rVV10.", "Under pressure: with 2% less and more volume (steps of 0.02 in ln V), and the shape and atoms relaxed, in the same magnetic order, the pressure changes by +0.71 and −0.52 GPa, which is a bulk modulus of 30.7 GPa. Each 1% of volume changes a by 0.08%, b by 0.08% and c by 0.84%.", "The r²SCAN+U+rVV10 gap changes by −13 meV when squeezed and by +12 meV when stretched, so dE/d ln V is 0.62 eV and dE/dP is −20.1 meV per GPa.", "The least direct gap changes by −13 meV when squeezed and by +12 meV when stretched, so its dE/d ln V is 0.63 eV and its dE/dP is −20.5 meV per GPa.", "The integral of the spin density's size, which is 1.56 μB per atom, changes by −0.07% when squeezed and by +0.06% when stretched, so d ln m/d ln V is 0.03."]}, "run_times": {"this_calculation": ["Our DFT code, r²SCAN+U+rVV10 relaxation in a fixed cell, 7 runs (12 atoms, 192 k-points, spin-polarised): from 39 s (1 step) to 92 s (5 steps) on 16 vCPUs, summing to 8.2 min.", "Our DFT code, r²SCAN+U+rVV10 single point with band energies, 3 runs (12 atoms, 192 k-points, spin-polarised): from 14 s (bands at 66 k-points) to 26 s (bands at 71 k-points) on 16 vCPUs, summing to 61 s.", "Together these used 2.4 vCPU-hours."]}}